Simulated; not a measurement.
{"material": "amorphous SiO₂/largely crystalline HfO₂ with an oxide layer of 75% Po and 25% Ga", "family": "dipole layers between amorphous silica and largely crystalline hafnia", "design": {"dopant": "Po", "codopant": "Ga", "share": 25}, "added_cations_1e14_per_cm2": {"Ga": 1.81, "Po": 5.44}, "method": "Learned potentials made this structure. NEP89 quenched the two films, and PET-MAD relaxed them, and then, with every mass set to 25 u, melted the middle of the stack at 5000 K, held it at 3200 K for 4.5 ps, cooled it to 1400 K in 9 ps and then to 100 K, and relaxed it. r²SCAN at 500 eV (PAW, Γ point, dipole correction) then relaxed it for up to 12 steps, towards 0.12 eV/Å. Atoms tagged 0 stayed where the potentials put them, and those tagged 2 moved as one body. The undoped stacks' and crystalline oxides' values were calculated beforehand in the DFT code, with the same PAW files. A threshold shift is the vacuum step of a blank, which is the same stack with a layer of HfO₂, less this stack's.", "check_against_measurements": "This method missed its check: for six elements, differences between mean shifts were 0.32 V off, where 0.25 was allowed and predicting no change gives 0.44. That supports a large change's direction, and not its size. The other quantities are unchecked. No measured shift was compared for Ga. No measured shift was compared for Po.", "limits": "There is no silicon channel, gate metal or fixed charge, and the layer was put at the interface by hand. The potentials have no explicit long-range electrostatics. PET-MAD's energies favour large dipoles more than r²SCAN's do, so it probably exaggerates differences between layers. The slab's free faces can set its gap. The melt's height is fixed by an assumed volume for each oxide, which the added thickness mostly repeats.", "note": "This is one small glass. Its step scatters from glass to glass by 0.6 to 1.2 V, depending on the layer, so only the mean of many is a prediction. A state's shares are as the DFT code divides it among the atoms, and another division would give other shares.", "zero_of_the_shifts": "The blank only adds HfO₂ to HfO₂, which should shift nothing, yet its vacuum step lies 0.26 ± 0.05 V from that of the stack with no layer, for an unknown cause. So the zero of these shifts is unsure by about that much, and those from the blank were mostly more negative than the measured ones.", "threshold_shift_of_all_cells_V": {"mean": -0.705, "standard_error": 0.066, "cells": 123, "mean_from_the_stack_with_no_layer": -0.446}, "r2SCAN": {"vacuum_step_hafnia_less_silica_eV": -1.283, "slab_gap_eV": 3.366, "highest_filled_state_shares": {"O": 0.89, "Si": 0.01, "Hf": 0.01, "Po": 0.08, "Ga": 0.0}, "lowest_empty_state_shares": {"O": 0.49, "Si": 0.01, "Hf": 0.04, "Po": 0.45, "Ga": 0.02}, "threshold_shift_V": -0.507, "largest_force_left_eV_per_angstrom": 0.346, "dopants": {"Ga": {"effective_coordination_number": 3.97, "oxygen_bond_angstrom": 1.852, "share_of_its_oxygens_on_Si": 0.43, "share_of_its_oxygens_on_Hf": 0.43}, "Po": {"effective_coordination_number": 3.97, "oxygen_bond_angstrom": 2.119, "share_of_its_oxygens_on_Si": 0.3, "share_of_its_oxygens_on_Hf": 0.52}}, "Si_O_Si_bridges": 42, "oxygens_on_one_Si": 12, "O_O_bonds": 0}, "structure_from_the_learned_potentials": {"cell_angstrom": [10.5, 10.5, 29.0], "elements": "O O Si O Si O Si O O O O Si O Si O O Si O O O O O O Si O O O O Si O O O Si Si Si O O Si O O Si O Si O O Si Si O O Si O Si Si O Si Si O O O O O O O O O O O Si O O Si Si Hf O O Hf O Hf Hf O O O O O O Hf O Hf O O O O O Hf Hf O Hf Hf O O Hf Hf O O Hf Hf Hf O O Hf O Hf O O O O O O Hf Hf O O O Hf O Hf O O O O O O O O O O O O Hf O O O Hf Hf O O O Po O O O Po Po O O O Po Ga O Po O Ga O O Po O O", "tags": "11100011000100101010111111001111011110100100110001010000101110011011010122222211221222221121222212211121121121211122221212121121112111112112112111111111111111111111111", "positions_angstrom": [[6.814, 2.738, 10.254], [3.207, 5.656, 9.754], [0.734, 6.026, 10.63], [10.055, 2.446, 8.816], [4.059, 4.326, 5.866], [10.076, 6.903, 7.658], [3.357, 6.48, 11.178], [9.591, 9.338, 18.242], [9.13, 8.247, 5.78], [6.52, 6.773, 7.621], [8.006, 0.011, 5.712], [4.532, 9.221, 10.557], [5.602, 4.932, 5.8], [1.937, 6.441, 5.558], [1.111, 7.255, 9.602], [5.473, 0.71, 6.449], [6.061, 5.627, 12.694], [7.048, 4.171, 7.853], [7.148, 6.551, 11.908], [9.766, 10.467, 7.564], [8.941, 0.361, 10.008], [5.477, 8.324, 9.591], [3.273, 0.249, 13.095], [3.217, 1.499, 9.33], [5.473, 4.934, 9.508], [9.801, 6.433, 11.261], [3.003, 5.303, 5.02], [2.064, 6.485, 7.184], [9.134, 8.102, 14.52], [6.474, 4.056, 12.481], [3.955, 2.951, 9.493], [4.557, 5.895, 12.079], [3.913, 1.186, 6.293], [8.266, 6.434, 10.76], [6.88, 4.139, 9.442], [7.739, 8.251, 15.422], [1.872, 6.135, 11.799], [9.46, 9.825, 6.074], [8.094, 4.993, 10.049], [7.665, 1.368, 7.906], [1.809, 9.397, 5.816], [8.016, 7.627, 9.67], [6.841, 5.403, 6.798], [6.835, 9.361, 7.825], [2.79, 7.782, 14.117], [0.519, 2.915, 10.054], [6.793, 7.977, 8.68], [0.389, 10.054, 5.291], [3.007, 0.001, 5.583], [4.864, 0.359, 12.925], [3.948, 2.685, 5.574], [4.002, 4.495, 8.956], [1.074, 7.456, 8.019], [0.328, 6.162, 5.253], [9.141, 1.09, 8.58], [9.542, 6.713, 6.131], [2.454, 9.878, 15.689], [3.537, 4.511, 7.347], [5.739, 0.267, 14.283], [5.191, 1.804, 12.222], [0.742, 4.527, 9.944], [3.166, 1.264, 7.738], [1.465, 8.93, 7.379], [10.444, 2.685, 11.569], [3.856, 0.111, 9.94], [2.218, 7.992, 5.054], [0.006, 1.192, 13.608], [6.564, 2.567, 11.863], [8.254, 5.712, 6.018], [1.761, 1.858, 9.955], [6.946, 0.243, 6.955], [0.294, 2.767, 13.202], [9.731, 8.905, 23.542], [2.727, 2.407, 21.973], [7.976, 4.811, 23.969], [7.98, 0.997, 22.454], [9.726, 2.41, 21.971], [4.478, 0.997, 22.457], [4.429, 5.309, 18.481], [7.924, 3.856, 20.025], [2.728, 7.655, 21.957], [0.979, 10.049, 23.974], [8.718, 8.907, 13.113], [7.982, 10.054, 23.975], [9.73, 5.128, 22.154], [6.23, 8.906, 23.546], [6.228, 10.382, 22.165], [0.981, 6.243, 22.437], [6.222, 6.569, 18.422], [8.011, 6.545, 20.284], [4.476, 10.053, 23.98], [0.916, 4.871, 16.251], [9.734, 7.656, 21.954], [2.73, 3.661, 23.555], [6.229, 3.664, 23.55], [7.977, 2.368, 23.926], [2.758, 2.72, 19.809], [9.728, 3.662, 23.553], [9.731, 10.382, 22.158], [6.058, 5.944, 14.23], [4.489, 0.004, 18.847], [7.985, 5.367, 18.541], [4.48, 2.366, 23.93], [4.536, 1.313, 20.392], [6.231, 7.953, 19.877], [0.979, 0.996, 22.453], [9.66, 2.736, 19.787], [0.991, 6.525, 20.281], [0.979, 7.607, 23.913], [9.72, 7.904, 19.809], [0.98, 4.805, 23.97], [0.958, 5.214, 18.515], [9.66, 4.108, 18.167], [6.168, 9.405, 18.383], [6.229, 5.129, 22.149], [7.982, 7.613, 23.908], [6.224, 2.408, 21.97], [2.731, 5.126, 22.156], [2.758, 7.862, 19.85], [7.98, 6.246, 22.435], [6.22, 3.971, 18.039], [4.481, 4.81, 23.971], [9.608, 1.373, 18.287], [2.729, 8.904, 23.545], [7.914, 1.285, 20.245], [7.931, 0.012, 18.582], [0.975, 2.362, 23.927], [4.517, 3.837, 20.028], [5.278, 8.35, 15.95], [3.786, 3.045, 15.739], [6.231, 7.658, 21.956], [2.733, 4.096, 18.287], [0.93, 3.787, 20.001], [0.92, 1.263, 20.174], [7.98, 9.049, 20.074], [9.764, 6.567, 18.329], [4.483, 7.612, 23.908], [9.395, 6.503, 14.454], [6.208, 2.756, 19.89], [2.729, 10.38, 22.161], [2.927, 1.298, 18.412], [4.463, 9.07, 20.278], [4.48, 6.244, 22.436], [9.433, 4.839, 15.535], [9.821, 3.823, 13.894], [3.422, 8.104, 11.0], [10.484, 8.814, 15.075], [9.176, 0.25, 12.122], [7.39, 0.45, 16.479], [8.179, 3.146, 15.903], [4.558, 5.867, 16.491], [0.867, 0.08, 18.378], [3.255, 7.958, 16.192], [1.824, 3.171, 13.567], [4.422, 6.515, 20.243], [3.112, 9.135, 18.16], [1.692, 9.517, 13.841], [6.28, 6.615, 15.898], [5.371, 9.706, 11.861], [6.409, 2.421, 16.326], [6.068, 1.452, 18.314], [6.568, 9.654, 15.43], [7.8, 5.703, 16.516], [1.032, 9.06, 19.862], [2.728, 4.451, 14.978], [2.641, 6.559, 18.304], [7.772, 1.674, 12.542]]}, "structure_after_r2SCAN": {"cell_angstrom": [10.5, 10.5, 29.0], "elements": "O O Si O Si O Si O O O O Si O Si O O Si O O O O O O Si O O O O Si O O O Si Si Si O O Si O O Si O Si O O Si Si O O Si O Si Si O Si Si O O O O O O O O O O O Si O O Si Si Hf O O Hf O Hf Hf O O O O O O Hf O Hf O O O O O Hf Hf O Hf Hf O O Hf Hf O O Hf Hf Hf O O Hf O Hf O O O O O O Hf Hf O O O Hf O Hf O O O O O O O O O O O O Hf O O O Hf Hf O O O Po O O O Po Po O O O Po Ga O Po O Ga O O Po O O", "tags": "11100011000100101010111111001111011110100100110001010000101110011011010122222211221222221121222212211121121121211122221212121121112111112112112111111111111111111111111", "positions_angstrom": [[6.645, 2.719, 10.18], [3.173, 5.746, 9.675], [0.7, 6.012, 10.575], [10.055, 2.446, 8.816], [4.059, 4.326, 5.866], [10.076, 6.903, 7.658], [3.281, 6.577, 11.084], [9.04, 9.408, 18.133], [9.13, 8.247, 5.78], [6.52, 6.773, 7.621], [8.006, 0.011, 5.712], [4.492, 9.262, 10.481], [5.602, 4.932, 5.8], [1.937, 6.441, 5.558], [1.062, 7.291, 9.605], [5.473, 0.71, 6.449], [5.931, 5.685, 12.639], [7.048, 4.171, 7.853], [7.146, 6.566, 11.979], [9.766, 10.467, 7.564], [9.082, 0.373, 10.061], [5.457, 8.336, 9.567], [3.107, 0.062, 12.843], [3.163, 1.548, 9.326], [5.426, 4.981, 9.476], [9.771, 6.34, 11.236], [3.003, 5.303, 5.02], [2.064, 6.485, 7.184], [9.168, 8.012, 14.437], [6.201, 4.119, 12.328], [3.87, 3.012, 9.503], [4.508, 6.09, 11.973], [3.913, 1.186, 6.293], [8.226, 6.405, 10.794], [6.802, 4.144, 9.427], [7.74, 8.492, 15.074], [1.839, 6.14, 11.743], [9.46, 9.825, 6.074], [8.0, 4.972, 10.092], [7.665, 1.368, 7.906], [1.809, 9.397, 5.816], [7.984, 7.626, 9.715], [6.841, 5.403, 6.798], [6.835, 9.361, 7.825], [2.562, 7.697, 14.047], [0.483, 2.963, 10.045], [6.793, 7.977, 8.68], [0.389, 10.054, 5.291], [3.007, 0.001, 5.583], [4.662, 0.374, 12.801], [3.948, 2.685, 5.574], [3.959, 4.539, 8.943], [1.074, 7.456, 8.019], [0.328, 6.162, 5.253], [9.141, 1.09, 8.58], [9.542, 6.713, 6.131], [2.415, 9.975, 15.452], [3.537, 4.511, 7.347], [5.498, 0.293, 14.198], [4.928, 1.843, 12.134], [0.774, 4.558, 9.812], [3.166, 1.264, 7.738], [1.465, 8.93, 7.379], [10.294, 2.946, 11.501], [3.848, 0.166, 9.898], [2.218, 7.992, 5.054], [-0.494, 0.931, 13.078], [6.316, 2.619, 11.79], [8.254, 5.712, 6.018], [1.718, 1.881, 10.0], [6.946, 0.243, 6.955], [-0.177, 2.589, 13.09], [9.159, 9.01, 23.412], [2.155, 2.513, 21.843], [7.404, 4.917, 23.839], [7.408, 1.102, 22.324], [9.154, 2.515, 21.84], [3.906, 1.102, 22.327], [3.905, 5.346, 18.397], [7.411, 3.935, 19.892], [2.156, 7.76, 21.827], [0.407, 10.154, 23.844], [9.261, 8.687, 12.927], [7.41, 10.159, 23.845], [9.158, 5.233, 22.024], [5.658, 9.011, 23.416], [5.656, 10.487, 22.035], [0.409, 6.348, 22.307], [5.663, 6.697, 18.225], [7.411, 6.647, 20.145], [3.904, 10.158, 23.85], [0.497, 4.725, 16.182], [9.162, 7.761, 21.824], [2.158, 3.766, 23.425], [5.657, 3.769, 23.42], [7.405, 2.473, 23.796], [2.193, 2.806, 19.708], [9.156, 3.767, 23.422], [9.159, 10.487, 22.028], [5.838, 5.858, 14.19], [3.91, 0.082, 18.734], [7.424, 5.44, 18.439], [3.908, 2.471, 23.8], [3.969, 1.414, 20.251], [5.661, 8.042, 19.745], [0.407, 1.102, 22.322], [9.107, 2.798, 19.65], [0.464, 6.623, 20.15], [0.407, 7.712, 23.783], [9.156, 8.004, 19.69], [0.408, 4.911, 23.84], [0.424, 5.306, 18.382], [9.101, 4.188, 17.907], [5.588, 9.494, 18.266], [5.657, 5.234, 22.019], [7.41, 7.718, 23.778], [5.652, 2.513, 21.84], [2.159, 5.231, 22.026], [2.177, 7.945, 19.712], [7.408, 6.351, 22.305], [5.634, 4.11, 18.008], [3.909, 4.915, 23.841], [9.06, 1.446, 18.172], [2.157, 9.009, 23.415], [7.34, 1.38, 20.118], [7.401, 0.086, 18.481], [0.403, 2.468, 23.797], [3.953, 3.928, 19.966], [5.057, 8.268, 15.749], [3.374, 3.014, 15.709], [5.659, 7.764, 21.826], [2.21, 4.183, 18.212], [0.34, 3.882, 19.84], [0.358, 1.357, 20.07], [7.403, 9.143, 19.968], [9.227, 6.629, 18.255], [3.911, 7.717, 23.778], [9.218, 6.381, 14.539], [5.656, 2.851, 19.754], [2.157, 10.485, 22.031], [2.312, 1.381, 18.308], [3.889, 9.161, 20.159], [3.908, 6.35, 22.305], [8.946, 4.7, 15.556], [9.397, 3.532, 13.988], [3.327, 8.202, 10.91], [10.544, 8.608, 15.155], [8.479, 0.012, 12.015], [6.908, 0.453, 16.405], [7.479, 3.174, 15.783], [3.963, 5.873, 16.331], [0.357, 0.14, 18.279], [2.961, 7.999, 16.086], [1.335, 2.782, 13.704], [3.87, 6.608, 20.089], [2.486, 9.267, 18.072], [1.503, 9.42, 13.72], [5.724, 6.449, 15.879], [5.368, 9.763, 11.778], [5.791, 2.291, 16.12], [5.505, 1.546, 18.169], [6.334, 9.575, 15.301], [7.34, 5.766, 16.437], [0.465, 9.167, 19.76], [2.179, 4.276, 14.89], [2.073, 6.672, 18.117], [7.518, 1.801, 12.483]]}, "run_times": ["melt and quench of 2 cells with the learned potential PET-MAD, 64 runs (167 atoms): 2,151 to 11,276 s each on 4 vCPUs (AMD EPYC, Intel Xeon).", "r²SCAN relaxation, 127 runs (167 atoms): 520 to 3,984 s each on 16 vCPUs (AMD EPYC, Intel Xeon).", "HSE06 single point, 4 runs (167 atoms): 663 to 1,108 s each on 16 vCPUs (AMD EPYC, Intel Xeon)."]}